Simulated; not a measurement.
{"formula": "Ba3CaSi2", "space_group": "Ibam", "property": "point defect", "of": {"defect": "interstitial H"}, "method": {"name": "DD-RSH-CAM supercell at one k-point, with the atoms held where r²SCAN left them after a search in PBEsol, and corrected for its size", "program": "VASP 6.6.1, with our DFT code for the band gap and the permittivities, our DFT code for the step to the valence-band top, and pydefect 0.10.1 for the correction", "known_error": "Hydrogen's levels were 0.13 eV from measured ones on average in eight semiconductors. Any check of this hybrid's levels against measurement, here or in the notes, used r²SCAN's step from the supercell's highest filled level to the valence-band top. None was repeated with the hybrid's own step, which is used here. That step is calculated in our DFT code, and is taken to be the same in VASP."}, "notes": ["Only its likeliest places were calculated, so a lower one may have been missed. Only the nearest neighbours are listed, so longer bonds may be left out."], "caution": "Some of these results are doubtful; see the notes after them.", "values": {"host_band_gap_eV": 0.23, "stable_charges": [1, -1], "further_charges_may_be_stable": true, "transition_levels": [{"charges": "+1/-1", "above_valence_band_eV": 0.17, "below_conduction_band_eV": 0.06}]}, "structure": {"cell": {"a": 7.693, "b": 16.066, "c": 7.276}, "sites": [["Ba", "4a", 0, 0, 0.25], ["Ba", "8j", 0.204, 0.313, 0], ["Ca", "4b", 0.5, 0, 0.25], ["Si", "8j", 0.2225, 0.6131, 0]], "relaxed_in": "r²SCAN", "starting_structure": "a calculated one from the Alexandria database"}, "ground_state": {"method": "r²SCAN", "program": "our DFT code", "energy_above_hull_meV_per_atom": 44, "magnetic_order": "none"}, "notes_on_the_results": {"notes": ["Those differ slightly, which adds to the error of any difference between the runs, and can by itself fail a check.", "Charges from +1 to −1 were calculated, in a supercell of 48 atoms whose images lie 10.6 Å apart. There, at one mean-value k-point, away from Γ, VASP relaxed eleven defect structures with PBEsol, and then, with r²SCAN, the best at each charge that the defect held. A relaxation stops, often at its first step in the second functional, once it is predicted to gain under 4 meV more in the first or 8 meV in the second, and that gain is counted. One that runs out of steps may have up to 50 meV left. The size correction (after Kumagai and Oba) uses a static permittivity of 21 to 63 by axis, from our DFT code's perturbation theory with r²SCAN. That functional gives this crystal a direct gap of only 0.15 eV, so the permittivity is a rough one, from a coarse k-mesh that avoids the points of high symmetry.", "VASP then ran DD-RSH-CAM on three of the defect's structures and on the perfect cell, with the atoms held. Those are the states that were stable in r²SCAN or might become so, and the hybrid hasn't tested any other charge. The valence-band top is the perfect cell's highest level, moved by DD-RSH-CAM's own step from its k-point to the true top, and the gap of 0.2 eV is DD-RSH-CAM's by our DFT code. The step from the perfect cell's highest filled level to the valence-band top is 0.45 eV, by two DD-RSH-CAM runs in our DFT code on r²SCAN's structures: the perfect supercell at its one k-point, and the crystal's own cell on a k-mesh. Having only one k-point shifts that level, usually downwards through the exact exchange, and counting the step from it cancels that error. DD-RSH-CAM's share of exact exchange falls from 100% at short range to 6% at long range, which is the inverse of the crystal's electronic permittivity, and is half way between at 0.4 Å.", "As the Fermi level rises through the gap, the defect's charge goes from +1 to −1. (+1/−1) lies 0.17 eV above the valence-band top and 0.06 eV below the conduction-band bottom. It takes more than one electron at once, but there the charge 0 lies 0.06 eV higher by a hydrogen-like estimate, so near that a negative U isn't shown.", "Counting from the valence-band top, the study from r²SCAN's energies, in HSE06's gap of 0.3 eV, has (+1/−1) at 0.23 eV. That puts (+1/−1) 0.11 eV below HSE06's conduction-band bottom.", "At a charge of +1, it has 1 Si at 1.58 Å. At a charge of −1, it has 4 Ba at 2.62 to 2.76 Å.", "The level (+1/−1) lies so near the conduction-band bottom that the charge −1 may not be stable.", "The remaining notes are on the crystal's structure and ground state.", "In r²SCAN, a gap as narrow as this crystal's is often half the real one, or less."]}, "run_times": {"this_property": ["Our DFT code, r²SCAN DFPT permittivity and Born charges with their ground state (12 atoms, 96 k-points, 384-point k-mesh for the density and further k-points of its own for the field's response): 1.9 min on 16 vCPUs (Intel Xeon).", "Our DFT code, RPA@r²SCAN dielectric matrix at one q-point with its ground state (12 atoms, 3 k-points, 1,876 empty bands, 150 eV screening cutoff): 59 s on 16 vCPUs (Intel Xeon).", "Our DFT code, DD-RSH-CAM single point (12 atoms, 32 k-points): 2.0 min on 16 vCPUs (Intel Xeon).", "Our DFT code, DD-RSH-CAM's screened stand-in single point with band energies, 4 runs (12 atoms, 32 k-points): from 2.8 min (bands at 1 k-point) to 5.9 min (bands at 4 k-points) on 16 vCPUs, summing to 17 min.", "Our DFT code, r²SCAN single point, 2 runs (12 atoms): 5 s (24 k-points) and 9 s (96 k-points) on 4 vCPUs (AMD EPYC).", "Our DFT code, HSE06 single point with band energies, 3 runs (12 atoms, 32 k-points): from 2.4 min to 3.3 min (both of those: bands at 4 k-points) on 16 vCPUs, summing to 8.3 min.", "Our DFT code, r²SCAN single point with band energies (12 atoms, 48 k-points, bands at 4 k-points): 17 s on 4 vCPUs (Intel Xeon).", "Our DFT code, r²SCAN DFPT permittivity and Born charges with their ground state (12 atoms, 16 k-points): 2.3 min on 16 vCPUs (AMD EPYC).", "Our DFT code, r²SCAN DFPT Γ-point phonons with their ground state (12 atoms, 16 k-points): 9.3 min on 16 vCPUs (Intel Xeon).", "pydefect, finite-size charge corrections, 18 runs: 2 to 3 s each on 4 vCPUs (AMD EPYC), summing to 40 s.", "Our DFT code, DD-RSH-CAM single point of the perfect supercell for the step to the valence-band top (48 atoms, 1 k-point): 1.7 min on 16 vCPUs (Intel Xeon).", "Our DFT code, DD-RSH-CAM single point with band edges for the step to the valence-band top (12 atoms, 48 k-points): 2.0 min on 16 vCPUs (Intel Xeon).", "Its runs, timed or not, include those on the perfect crystal, and the semilocal search for the defect's structures."]}}